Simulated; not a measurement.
{"formula": "Na2CoGeO4", "space_group": "Pmn2_1", "property": "Bader charges", "method": {"name": "r²SCAN+U (U = 2.3 eV on Co), with Bader's analysis of the density", "program": "our DFT code", "known_error": "In our tests on over 100 crystals, our DFT code's and VASP's mean charges of an element differed by 0.01 e in the median, and by about 0.3 e at most, in perchlorates, where our DFT code's match a calculation with all the electrons."}, "notes": ["A Bader charge is not an oxidation state: in a salt it's usually smaller, and in an alloy it also counts how the atoms share the space.", "Our own script averages the atoms' charges, and gives any maximum of the density on a bond between two like atoms of a non-metal or metalloid to those atoms.", "The remaining notes are on the crystal's structure and ground state.", "A real form can lie above another if it is made at high pressure or temperature. DFT can also misrank two forms, as r²SCAN puts rutile above anatase, and hcp Co above bcc.", "In our tests on oxides, the gap in r²SCAN with a U missed measured ones by 0.5 eV on average, and was about as often too wide as too narrow.", "r²SCAN+U can choose the wrong magnetic order, or give one to a crystal that really has none."], "caution": "The crystal's structure or ground state is in some doubt; see the notes after the results.", "structure": {"cell": {"a": 6.395, "b": 6.217, "c": 5.347}, "sites": [["Na", "4b", 0.2466, 0.1638, 0], ["Co", "2a", 0, 0.353, 0.491], ["Ge", "2a", 0, 0.655, 0.9861], ["O", "2a", 0, 0.3991, 0.1241], ["O", "2a", 0, 0.6313, 0.6589], ["O", "4b", 0.2285, 0.8018, 0.0692]], "relaxed_in": "r²SCAN+U (U = 2.3 eV on Co)", "starting_structure": "a calculated one from the Materials Project"}, "values": {"mean_charges_e": {"Na": 0.87, "Co": 1.33, "Ge": 2.41, "O": -1.37}, "mean_basin_volumes_Å3": {"Na": 8.8, "Co": 12.2, "Ge": 8.2, "O": 17.1}}, "ground_state": {"method": "r²SCAN+U", "program": "our DFT code", "energy_above_hull_meV_per_atom": 28, "magnetic_order": "antiferromagnetic"}, "notes_on_the_results": {"notes": ["The remaining notes are on the crystal's structure and ground state.", "The crystal lies 28 meV per atom above another structure of this formula, a measured one (COD 1530341) in space group Pc."]}, "run_times": {"this_property": ["Our DFT code, r²SCAN+U single point with Bader charges (32 atoms, 90 k-points, spin-polarised): 67 s on 16 vCPUs (AMD EPYC)."]}}